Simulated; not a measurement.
{"series": "Exchange of X in NiX2 with H2, in the gas", "what_changes": "the ligand X", "about": "These values are gathered from the members' own records, and the series may have further members that aren't given here. A pair of members is compared in the methods that have both. The methods disagree on it if two put it in opposite orders, each by more than any stated margin, and it's otherwise too close to tell if one is within that margin. Signs are counted likewise. A percentage is null where the mean size is within the margin. Agreement between methods doesn't show that they're right.", "quantities": [{"quantity": "the reaction's enthalpy at 298 K, in kJ/mol", "methods_and_checks": ["Single points, in Gaussian bases, on PBE0-D3(BJ) structures, with shared vibrational and spin–orbit terms. CCSD(T) is in a triple-zeta basis, with MP2's correction to quadruple zeta. A member may never have been made. The check that follows covers only the members that are marked as within it. On 30 measured exchange enthalpies (nearly all the mean, per ligand, of replacing all of a centre's halides, methyls or hydrides with HF or water), ωB97M-V is off by a mean of 5 kJ/mol (11%), and passes the marks that were set beforehand."], "members": [{"member": "NiCp2 (X = Cp)", "note": "ωB97M-V's reaction energy is 26 kJ/mol below CCSD(T)'s 172 (both electronic), so the main value is unsure. CCSD(T) is unsure for NiCpH, whose T1 diagnostic is 0.045. The DFT code warned of NiCpH in CCSD(T) (reference not lowest), so that method's value is less sure. Its own record has more doubts.", "ωB97M-V": 152.8, "PBE0-D3(BJ)": 151.1, "r²SCAN-D4": 168.1, "ωB97M(2)": 189.1, "CCSD(T)": 179.2}, {"member": "Ni(MeCp)2 (X = MeCp, methylcyclopentadienyl)", "note": "ωB97M-V's reaction energy is 29 kJ/mol below CCSD(T)'s 171 (both electronic), so the main value is unsure. CCSD(T) is unsure for Ni(MeCp)H, whose T1 diagnostic is 0.044. The DFT code warned of Ni(MeCp)H in CCSD(T) (reference not lowest), so that method's value is less sure. Its own record has more doubts.", "ωB97M-V": 149.0, "PBE0-D3(BJ)": 146.4, "r²SCAN-D4": 162.6, "ωB97M(2)": 186.6, "CCSD(T)": 178.2}, {"member": "Ni(EtCp)2 (X = EtCp, ethylcyclopentadienyl)", "ωB97M-V": 151.5, "PBE0-D3(BJ)": 147.9, "r²SCAN-D4": 163.4, "ωB97M(2)": 188.2}, {"member": "NiF2 (X = F)", "note": "The DFT code warned of NiF2 in CCSD(T) (reference not lowest), so that method's value is less sure. CCSD(T) is unsure for NiHF, whose T1 diagnostic is 0.049. Its own record has more doubts.", "ωB97M-V": 84.7, "PBE0-D3(BJ)": 82.1, "r²SCAN-D4": 100.9, "ωB97M(2)": 92.1, "CCSD(T)": 93.4}, {"member": "NiCl2 (X = Cl)", "note": "The DFT code warned of NiCl2 in CCSD(T) (reference not lowest), so that method's value is less sure. CCSD(T) is unsure for NiHCl, whose T1 diagnostic is 0.043. Its own record has more doubts.", "ωB97M-V": 133.0, "PBE0-D3(BJ)": 135.6, "r²SCAN-D4": 150.3, "ωB97M(2)": 140.7, "CCSD(T)": 138.3}, {"member": "NiBr2 (X = Br)", "note": "The DFT code warned of NiBr2 in CCSD(T) (reference not lowest), so that method's value is less sure. Its own record has more doubts.", "ωB97M-V": 143.9, "PBE0-D3(BJ)": 149.0, "r²SCAN-D4": 162.4, "ωB97M(2)": 157.2, "CCSD(T)": 151.6}, {"member": "NiI2 (X = I)", "note": "The DFT code warned of NiI2 in CCSD(T) (reference not lowest), so that method's value is less sure. CCSD(T) is unsure for NiHI, whose T1 diagnostic is 0.044. The DFT code warned of NiHI in CCSD(T) (reference not lowest), so that method's value is less sure. Its own record has more doubts.", "ωB97M-V": 147.5, "PBE0-D3(BJ)": 156.3, "r²SCAN-D4": 170.7, "ωB97M(2)": 165.7, "CCSD(T)": 157.9}, {"member": "Ni(acac)2 (X = acac, acetylacetonato)", "note": "ωB97M-V's reaction energy is 28 kJ/mol below CCSD(T)'s 181 (both electronic), so the main value is unsure. In ωB97M-V, Ni(acac)2 is a mixture of spins (⟨S²⟩ is 0.19, against 0.00 for a pure singlet), and its energy isn't corrected for that. In ωB97M-V the triplet of Ni(acac)2 is only 4 kJ/mol higher, which is too little to be sure of its spin. The DFT code warned of NiH(acac) in CCSD(T) (large singles), so that method's value is less sure. Its own record has more doubts. ", "ωB97M-V": 159.3, "PBE0-D3(BJ)": 149.2, "r²SCAN-D4": 182.8, "ωB97M(2)": 202.0, "CCSD(T)": 187.0}, {"member": "Ni(dmap)2 (X = dmap, 1-dimethylamino-2-propoxo)", "note": "ωB97M-V's reaction energy is 43 kJ/mol below CCSD(T)'s 190 (both electronic), so the main value is unsure. In ωB97M-V the triplet of Ni(dmap)2 is only 16 kJ/mol higher, which is too little to be sure of its spin. Its own record has more doubts.", "ωB97M-V": 154.6, "PBE0-D3(BJ)": 139.0, "r²SCAN-D4": 170.6, "ωB97M(2)": 215.9, "CCSD(T)": 197.6}, {"member": "Ni(dmamp)2 (X = dmamp, 1-dimethylamino-2-methyl-2-propoxo)", "note": "The reaction energy by ωB97M(2) lies 47 kJ/mol outside the range of ωB97M-V, PBE0-D3(BJ) and r²SCAN-D4. Either side may be wrong, as where one determinant describes a species badly. In ωB97M-V the triplet of Ni(dmamp)2 is only 19 kJ/mol higher, which is too little to be sure of its spin. Its own record has more doubts.", "ωB97M-V": 156.6, "PBE0-D3(BJ)": 139.6, "r²SCAN-D4": 171.1, "ωB97M(2)": 218.1}], "agreement": {"margin": 4.0, "all methods": {"on_each_member's_sign": {"agree": 10, "disagree": 0}, "on_each_pair's_order": {"agree": 15, "disagree": 16, "too_close_to_tell": 14}}, "PBE0-D3(BJ) against ωB97M-V": {"on_each_member's_sign": {"agree": 10, "disagree": 0}, "on_each_pair's_order": {"agree": 16, "disagree": 9, "too_close_to_tell": 20}, "mean_difference": -3.67, "mean_absolute_difference_as_percent_of_the_mean_size": 4.9, "mean_absolute_difference_in_changes_between_members_as_percent_of_their_mean_size": 49.1}, "r²SCAN-D4 against ωB97M-V": {"on_each_member's_sign": {"agree": 10, "disagree": 0}, "on_each_pair's_order": {"agree": 29, "disagree": 0, "too_close_to_tell": 16}, "mean_difference": 17.0, "mean_absolute_difference_as_percent_of_the_mean_size": 11.9, "mean_absolute_difference_in_changes_between_members_as_percent_of_their_mean_size": 21.8}, "ωB97M(2) against ωB97M-V": {"on_each_member's_sign": {"agree": 10, "disagree": 0}, "on_each_pair's_order": {"agree": 33, "disagree": 1, "too_close_to_tell": 11}, "mean_difference": 32.3, "mean_absolute_difference_as_percent_of_the_mean_size": 22.5, "mean_absolute_difference_in_changes_between_members_as_percent_of_their_mean_size": 117.5}, "CCSD(T) against ωB97M-V": {"on_each_member's_sign": {"agree": 8, "disagree": 0}, "on_each_pair's_order": {"agree": 23, "disagree": 1, "too_close_to_tell": 4}, "mean_difference": 19.8, "mean_absolute_difference_as_percent_of_the_mean_size": 14.1, "mean_absolute_difference_in_changes_between_members_as_percent_of_their_mean_size": 67.5}}}, {"quantity": "the saddle point's enthalpy over the separate reactants at 298 K, in kJ/mol", "methods_and_checks": ["Single points, in Gaussian bases, on PBE0-D3(BJ) structures, with shared vibrational and spin–orbit terms. CCSD(T) is in a triple-zeta basis, with MP2's correction to quadruple zeta. A member may never have been made. The check that follows covers only the members that are marked as within it. A check on 9 measured activation energies (of β-hydride elimination from alkyls of B, Al and Ga, and of the decay of SiH4, Si2H6 and GeH4) missed its marks, as only 5 gave a saddle in PBE0. With ωB97M-V added for such saddles, 9 of the same cases give one, and ωB97M-V is off by a mean of 10 kJ/mol (6.3%), and most on Si2H6, whose saddle lies under its products. Its changes between like molecules are 83% off, and too few are clear for a verdict. Any complex of the two reactants isn't calculated here. Where a Lewis acid meets a base such as NH3 or H2O, the barrier from their complex can be higher by 100 kJ/mol or more."], "members": [{"member": "NiCp2 (X = Cp)", "note": "Oxidative addition followed by reductive elimination, a common path on a centre with d electrons to spare, wasn't searched. ωB97M-V's reaction energy is 26 kJ/mol below CCSD(T)'s 172 (both electronic), so the main value is unsure. The DFT code warned of the saddle in CCSD(T) (large singles), so that method's value is less sure. Its own record has more doubts.", "ωB97M-V": 162.5, "PBE0-D3(BJ)": 143.0, "r²SCAN-D4": 145.1, "ωB97M(2)": 189.9, "CCSD(T)": 184.1}, {"member": "Ni(MeCp)2 (X = MeCp, methylcyclopentadienyl)", "note": "Oxidative addition followed by reductive elimination, a common path on a centre with d electrons to spare, wasn't searched. ωB97M-V's reaction energy is 29 kJ/mol below CCSD(T)'s 171 (both electronic), so the main value is unsure. The DFT code warned of the saddle in CCSD(T) (large singles), so that method's value is less sure. Its own record has more doubts.", "ωB97M-V": 155.4, "PBE0-D3(BJ)": 134.7, "r²SCAN-D4": 135.8, "ωB97M(2)": 182.3, "CCSD(T)": 177.2}, {"member": "Ni(EtCp)2 (X = EtCp, ethylcyclopentadienyl)", "note": "Oxidative addition followed by reductive elimination, a common path on a centre with d electrons to spare, wasn't searched.", "ωB97M-V": 155.0, "PBE0-D3(BJ)": 133.8, "r²SCAN-D4": 134.2, "ωB97M(2)": 180.8}, {"member": "NiF2 (X = F)", "note": "In enthalpy the saddle lies below the separate products, so parting those takes more than this barrier. Oxidative addition followed by reductive elimination, a common path on a centre with d electrons to spare, wasn't searched. The DFT code warned of NiF2 in CCSD(T) (reference not lowest), so that method's value is less sure. The DFT code warned of the saddle in CCSD(T) (reference not lowest), so that method's value is less sure. Its own record has more doubts.", "ωB97M-V": 75.5, "PBE0-D3(BJ)": 67.0, "r²SCAN-D4": 68.8, "ωB97M(2)": 81.1, "CCSD(T)": 87.1}, {"member": "NiCl2 (X = Cl)", "note": "PBE0-D3(BJ) gave no saddle here that could be followed down to both sides, so for this barrier the structures and vibrations of the saddle and the reactants are ωB97M-V's. In enthalpy the saddle lies below the separate products, so parting those takes more than this barrier. Oxidative addition followed by reductive elimination, a common path on a centre with d electrons to spare, wasn't searched. The DFT code warned of NiCl2 in CCSD(T) (reference not lowest), so that method's value is less sure. CCSD(T) is unsure for the saddle, whose T1 diagnostic is 0.067. Its own record has more doubts.", "ωB97M-V": 112.0, "PBE0-D3(BJ)": 101.4, "r²SCAN-D4": 104.1, "ωB97M(2)": 114.3, "CCSD(T)": 119.0}, {"member": "NiBr2 (X = Br)", "note": "In enthalpy the saddle lies below the separate products, so parting those takes more than this barrier. Oxidative addition followed by reductive elimination, a common path on a centre with d electrons to spare, wasn't searched. The DFT code warned of NiBr2 in CCSD(T) (reference not lowest), so that method's value is less sure. CCSD(T) is unsure for the saddle, whose T1 diagnostic is 0.042. Its own record has more doubts.", "ωB97M-V": 118.8, "PBE0-D3(BJ)": 117.3, "r²SCAN-D4": 124.9, "ωB97M(2)": 126.1, "CCSD(T)": 124.8}, {"member": "NiI2 (X = I)", "note": "In enthalpy the saddle lies below the separate products, so parting those takes more than this barrier. Oxidative addition followed by reductive elimination, a common path on a centre with d electrons to spare, wasn't searched. The DFT code warned of NiI2 in CCSD(T) (reference not lowest), so that method's value is less sure. CCSD(T) is unsure for the saddle, whose T1 diagnostic is 0.045. Its own record has more doubts.", "ωB97M-V": 124.0, "PBE0-D3(BJ)": 124.8, "r²SCAN-D4": 134.6, "ωB97M(2)": 134.8, "CCSD(T)": 131.0}, {"member": "Ni(acac)2 (X = acac, acetylacetonato)", "note": "The saddle is a singlet, and leads to products of that spin or to their complex. Reaching the triplet product needs a change of spin, and a saddle in that spin may lie lower. In enthalpy the saddle lies below the separate products, so parting those takes more than this barrier. Oxidative addition followed by reductive elimination, a common path on a centre with d electrons to spare, wasn't searched. ωB97M-V's reaction energy is 28 kJ/mol below CCSD(T)'s 181 (both electronic), so the main value is unsure. In ωB97M-V, Ni(acac)2 is a mixture of spins (⟨S²⟩ is 0.19, against 0.00 for a pure singlet), and its energy isn't corrected for that. In ωB97M-V the triplet of Ni(acac)2 is only 4 kJ/mol higher, which is too little to be sure of its spin. In ωB97M-V, the saddle is a mixture of spins (⟨S²⟩ is 0.17, against 0.00 for a pure singlet), and its energy isn't corrected for that. Its own record has more doubts. ", "ωB97M-V": 131.1, "PBE0-D3(BJ)": 117.5, "r²SCAN-D4": 119.7, "ωB97M(2)": 127.0, "CCSD(T)": 125.4}, {"member": "Ni(dmap)2 (X = dmap, 1-dimethylamino-2-propoxo)", "note": "The saddle is a singlet, and leads to products of that spin or to their complex. Reaching the triplet product needs a change of spin, and a saddle in that spin may lie lower. In enthalpy the saddle lies below the separate products, so parting those takes more than this barrier. Oxidative addition followed by reductive elimination, a common path on a centre with d electrons to spare, wasn't searched. ωB97M-V's reaction energy is 43 kJ/mol below CCSD(T)'s 190 (both electronic), so the main value is unsure. In ωB97M-V the triplet of Ni(dmap)2 is only 16 kJ/mol higher, which is too little to be sure of its spin. In ωB97M-V, the saddle is a mixture of spins (⟨S²⟩ is 0.78, against 0.00 for a pure singlet), and its energy isn't corrected for that. Its own record has more doubts.", "ωB97M-V": 127.8, "PBE0-D3(BJ)": 107.4, "r²SCAN-D4": 120.4, "ωB97M(2)": 161.9, "CCSD(T)": 165.3}, {"member": "Ni(dmamp)2 (X = dmamp, 1-dimethylamino-2-methyl-2-propoxo)", "note": "The saddle is a singlet, and leads to products of that spin or to their complex. Reaching the triplet product needs a change of spin, and a saddle in that spin may lie lower. In enthalpy the saddle lies below the separate products, so parting those takes more than this barrier. Oxidative addition followed by reductive elimination, a common path on a centre with d electrons to spare, wasn't searched. The reaction energy by ωB97M(2) lies 47 kJ/mol outside the range of ωB97M-V, PBE0-D3(BJ) and r²SCAN-D4. Either side may be wrong, as where one determinant describes a species badly. In ωB97M-V the triplet of Ni(dmamp)2 is only 19 kJ/mol higher, which is too little to be sure of its spin. In ωB97M-V, the saddle is a mixture of spins (⟨S²⟩ is 0.78, against 0.00 for a pure singlet), and its energy isn't corrected for that. Its own record has more doubts.", "ωB97M-V": 128.9, "PBE0-D3(BJ)": 108.1, "r²SCAN-D4": 122.6, "ωB97M(2)": 165.3}], "agreement": {"margin": 4.0, "all methods": {"on_each_member's_sign": {"agree": 10, "disagree": 0}, "on_each_pair's_order": {"agree": 33, "disagree": 8, "too_close_to_tell": 4}}, "PBE0-D3(BJ) against ωB97M-V": {"on_each_member's_sign": {"agree": 10, "disagree": 0}, "on_each_pair's_order": {"agree": 35, "disagree": 4, "too_close_to_tell": 6}, "mean_difference": -13.6, "mean_absolute_difference_as_percent_of_the_mean_size": 10.7, "mean_absolute_difference_in_changes_between_members_as_percent_of_their_mean_size": 33.3}, "r²SCAN-D4 against ωB97M-V": {"on_each_member's_sign": {"agree": 10, "disagree": 0}, "on_each_pair's_order": {"agree": 33, "disagree": 4, "too_close_to_tell": 8}, "mean_difference": -8.08, "mean_absolute_difference_as_percent_of_the_mean_size": 8.8, "mean_absolute_difference_in_changes_between_members_as_percent_of_their_mean_size": 41.3}, "ωB97M(2) against ωB97M-V": {"on_each_member's_sign": {"agree": 10, "disagree": 0}, "on_each_pair's_order": {"agree": 38, "disagree": 1, "too_close_to_tell": 6}, "mean_difference": 17.3, "mean_absolute_difference_as_percent_of_the_mean_size": 14.0, "mean_absolute_difference_in_changes_between_members_as_percent_of_their_mean_size": 59.7}, "CCSD(T) against ωB97M-V": {"on_each_member's_sign": {"agree": 8, "disagree": 0}, "on_each_pair's_order": {"agree": 24, "disagree": 1, "too_close_to_tell": 3}, "mean_difference": 13.3, "mean_absolute_difference_as_percent_of_the_mean_size": 11.7, "mean_absolute_difference_in_changes_between_members_as_percent_of_their_mean_size": 49.6}}}]}